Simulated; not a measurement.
{"formula": "CuScO2", "space_group": "P6_3/mmc", "property": "point defect", "of": {"defect": "Cu vacancy"}, "method": {"name": "r²SCAN supercell at one k-point, searched from several starting structures in PBEsol, corrected for its size, and set against HSE06's band edges", "program": "VASP 6.6.1, with our DFT code for the band edges and the permittivity, and pydefect 0.10.1 for the correction", "known_error": "This sort of defect wasn't checked systematically, but donors' levels deeper than 0.1 eV were 0.4 eV from measured ones on average, and anion vacancies' 0.6 eV; formation energies were 0.5 eV off for Schottky and Frenkel pairs, nearly all in halides, and a like calculation of neutral oxygen vacancies was 0.8 eV off."}, "notes": ["Charges from +1 to −1 were calculated, in a supercell of 72 atoms whose images lie 9.6 Å apart. There, at one mean-value k-point, away from Γ, VASP relaxed ten defect structures with PBEsol, and then, with r²SCAN, the best at each charge that the defect held. A relaxation stops, often at its first step in the second functional, once it is predicted to gain under 4 meV more in the first or 8 meV in the second, and that gain is counted. One that runs out of steps may have up to 50 meV left. The size correction (after Kumagai and Oba) uses a static permittivity of 8.0 to 14.7 by axis.", "The remaining notes are on the crystal's structure and ground state.", "r²SCAN binds monovalent Cu in oxides too weakly against divalent Cu and the metal, by about 0.1 eV for each Cu atom in our test against measurement. So it makes Cu₂O unstable against CuO and Cu, though the real one is stable.", "r²SCAN puts Cu's and Ag's filled d levels too high, so such a compound's gap is typically 0.8 to 1.5 eV too narrow, and can close."], "caution": "Some of these results are doubtful; see the notes after them.", "values": {"host_band_gap_eV": 3.67, "stable_charges": [0, -1], "further_charges_may_be_stable": true, "transition_levels": [{"charges": "0/-1", "above_valence_band_eV": null, "below_conduction_band_eV": null}], "formation_energy_with_fermi_level_at_valence_band_top_eV": {"0": null, "-1": 2.02}, "formation_energy_with_fermi_level_in_mid_gap_eV": 0.19, "growth_for_these_energies": {"favours_the_defect": "most", "chemical_potentials_from_elements_at_0_K_eV": {"Cu": 0.0}, "in_equilibrium_with": ["the phases into which the crystal would decompose, in its place", "solid CuO from the Materials Project", "solid Sc₂O₃ from the Materials Project"]}}, "structure": {"cell": {"a": 3.216, "c": 11.351}, "sites": [["Cu", "2c", "1/3", "2/3", 0.25], ["Sc", "2a", 0, 0, 0], ["O", "4f", "1/3", "2/3", 0.0895]], "relaxed_in": "r²SCAN", "starting_structure": "a measured one from the Crystallography Open Database"}, "ground_state": {"method": "r²SCAN", "program": "our DFT code", "energy_above_hull_meV_per_atom": 12, "magnetic_order": "none"}, "notes_on_the_results": {"notes": ["Aligned by the mean electrostatic potential, HSE06's valence-band top lies 0.69 eV below r²SCAN's, and its conduction-band bottom 0.36 eV above r²SCAN's, whose gap is 2.62 eV with the supercell's settings. Unless it is said below, a deep level stays put while those edges move, so its depth changes by that edge's shift.", "The level (0/−1) isn't settled: at a charge of 0, no state was found that holds its hole, but with a calculated band mass of 5.7 free-electron masses that would be bound too tightly for a hydrogen-like model. It isn't known whether the defect can turn positive.", "At a charge of −1, its 2 nearest O (at first 1.82 Å away) move about 0.05 Å outwards.", "These energies put the crystal 12 meV per atom above its competing phases of other formulas, which is within the functional's error, so it is taken as level with them, which narrows the chemical potentials' range or fixes them.", "These further numbers aren't settled. By r²SCAN's own states, at +1, 0 and −1, (0/−1) lies 4.87 eV inside the valence band. A level so far inside a band says little of the defect, since one of its two states is then far from the lowest at its charge.", "These numbers aren't settled, and are only for information. With the Fermi level at the valence-band top, the formation energy came out at 1.82 eV or less at a charge of 0. A bound isn't a run's energy, but that of the next charge with a weakly bound carrier added.", "With the Fermi level at the valence-band top, the formation energy is 4.68 eV at a charge of +1. By these runs that charge is never stable, and in a larger cell the defect may not keep it.", "O₂ is taken as no richer than at 1000 K and 1 bar, and all else is at 0 K. With the Fermi level less than 1.65 eV below the conduction-band bottom its energy is below zero, so it would form until it had pushed the Fermi level back.", "HSE06 often makes so wide a gap too narrow, by a few tenths of an eV or, in the widest, by over 2 eV, so levels may lie further from one edge or both than is given, and one just inside the true gap may be missed. The edges' error also passes into the formation energies of charged states, and of those with a shallow or localised carrier."]}, "run_times": {"this_property": ["Our DFT code, r²SCAN single point (8 atoms, 98 k-points): 5 s on 4 vCPUs (AMD EPYC).", "Our DFT code, HSE06 single point with band energies (8 atoms, 98 k-points, bands at 4 k-points): 30 s on 16 vCPUs (AMD EPYC).", "Our DFT code, r²SCAN single point with band energies (8 atoms, 243 k-points, bands at 4 k-points): 5 s on 4 vCPUs (AMD EPYC).", "Our DFT code, r²SCAN DFPT Γ-point phonons, permittivity and Born charges with their ground state (8 atoms, 243 k-points, further k-points of its own for the field's response): 18 s on 16 vCPUs (AMD EPYC).", "pydefect, finite-size charge corrections, 10 runs: 2 to 3 s each on 4 vCPUs (AMD EPYC), summing to 27 s.", "Its runs, timed or not, include those on the perfect crystal, and any on an element, but not those behind its hull of competing phases."]}}